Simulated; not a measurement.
{"material": "amorphous Si₂₂Zr₁₈Zn₆Te₅₄ oxide", "nominal_atomic_percent": {"O": 65.99, "Si": 7.48, "Te": 18.37, "Zn": 2.04, "Zr": 6.12}, "how_its_cells_were_made": "The learned potential PET-MAD-S 1.6 cooled 6 melts of about 98 atoms (starting temperature 3100 to 4000 K) at 67 to 88 K/ps, with its pressure corrected to DFT's, to 45% of their starting temperature, and then to 300 K in a few ps. VASP, in r²SCAN+rVV10 without spin, then relaxed each glass's atoms and volume at 0 K. Springs kept the hot anions from pairing. So fast a quench leaves more disorder than a real glass has, and the composition may really crystallise or unmix.", "cell": "Number 4 of 6. One cell's values scatter about the glass's.", "atoms_in_the_cell": {"O": 64, "Si": 7, "Te": 18, "Zn": 2, "Zr": 6}, "structure": {"method": "A learned potential's quench, last relaxed in r²SCAN+rVV10 by our DFT code.", "cubic_cell_side_angstrom": 11.234, "positions_angstrom": {"O": [[4.21, 0.67, 0.32], [8.86, 4.36, 3.67], [10.36, 3.71, 1.55], [3.75, 6.65, 2.61], [0.41, 9.06, 2.49], [1.93, 7.79, 4.33], [11.18, 10.86, 4.18], [2.53, 11.03, 5.02], [7.81, 3.27, 1.5], [9.8, 5.87, 9.8], [8.34, 8.02, 10.36], [10.94, 8.31, 10.86], [3.4, 11.09, 7.94], [0.51, 3.16, 10.74], [2.55, 8.42, 7.07], [10.7, 9.07, 6.18], [4.18, 9.36, 10.41], [8.6, 7.65, 4.24], [0.37, 5.97, 0.63], [9.26, 1.78, 3.15], [3.88, 6.23, 5.24], [10.86, 6.73, 4.35], [2.76, 6.95, 9.35], [9.96, 3.51, 8.55], [2.63, 4.89, 11.09], [6.07, 7.13, 3.29], [0.73, 2.14, 4.76], [7.65, 2.05, 6.41], [5.8, 4.93, 1.98], [3.26, 2.2, 3.99], [2.72, 3.97, 5.89], [7.26, 5.51, 5.88], [4.07, 9.36, 1.99], [11.11, 0.26, 1.36], [9.38, 6.73, 7.05], [7.56, 2.43, 9.46], [7.35, 10.81, 9.72], [1.15, 0.66, 9.98], [1.87, 10.14, 0.5], [0.49, 7.22, 8.13], [1.43, 4.71, 8.71], [5.74, 9.98, 7.63], [9.65, 1.42, 10.25], [5.47, 1.31, 8.44], [4.08, 4.7, 8.88], [5.72, 3.44, 11.11], [1.56, 9.43, 9.3], [6.64, 4.57, 8.35], [5.21, 7.21, 0.6], [10.63, 4.75, 6.09], [8.17, 9.34, 7.01], [0.52, 0.45, 6.79], [3.14, 2.18, 9.57], [10.02, 10.54, 8.98], [5.09, 0.67, 5.93], [1.71, 5.0, 3.7], [6.72, 11.17, 1.65], [5.41, 2.36, 2.25], [6.17, 8.39, 5.53], [8.87, 10.02, 3.59], [9.08, 10.31, 0.48], [7.82, 8.33, 1.74], [6.56, 7.43, 7.96], [5.31, 3.45, 5.53]], "Si": [[5.3, 6.44, 2.04], [2.75, 5.32, 9.52], [6.62, 8.78, 7.01], [9.14, 3.26, 2.52], [1.88, 8.04, 8.48], [4.95, 0.13, 7.48], [6.2, 3.48, 1.38]], "Te": [[3.5, 8.27, 0.54], [10.6, 0.97, 5.37], [4.96, 0.43, 2.02], [7.41, 9.42, 0.07], [1.06, 4.3, 1.02], [1.26, 6.07, 5.16], [1.32, 2.4, 9.15], [5.9, 5.79, 7.14], [6.4, 1.93, 5.13], [2.46, 1.58, 5.62], [3.85, 7.81, 4.23], [7.21, 8.81, 3.53], [3.7, 4.15, 4.33], [8.54, 0.6, 8.76], [9.77, 6.94, 0.11], [9.77, 8.47, 7.74], [1.31, 10.7, 2.3], [9.09, 3.28, 10.21]], "Zn": [[9.12, 0.15, 2.15], [1.88, 10.12, 6.63]], "Zr": [[10.44, 8.83, 4.15], [11.05, 10.33, 10.72], [10.77, 5.35, 8.02], [3.06, 11.04, 10.02], [9.08, 5.7, 5.1], [5.38, 3.16, 9.23]]}}, "density": {"method": "The volume that VASP's r²SCAN+rVV10 gave after the learned potential's quench.", "known_error": "It was 4% from the measured density (root mean square) in 45 oxide glasses and dense films.", "g_per_cm3": 4.91}, "thermal_conductivity": {"method": "Calculated by the harmonic theory of Allen and Feldman, in r²SCAN+rVV10 without spin, by our plane-wave PAW DFT code. That relaxed the cell's atoms again at its volume, to 0.003 eV/Å, and found its force constants by perturbation theory, at 500 eV and Γ. They were interpolated to 4×4×4 wavevectors, with the long-ranged forces of the Born charges. A mode's diffusivity sums its couplings to the others by the heat flux, and we gave that sum's delta function a Gaussian's standard deviation of 1.1 meV, which is four spacings of the lower half of the modes. The modes have Bose–Einstein statistics, and the structure is frozen at every temperature. Anharmonicity, the long free paths of sound waves, any electrons' heat and a film's interfaces are left out.", "known_error": "It usually reads low, and it failed its check on films. For about 55 bulk oxide glasses at room temperature, it gave a median 0.8 of the measured value, and 0.65 to 1.1 for eight in ten. About a quarter of those were measured as diffusivities, which we multiplied by our own heat capacities. For 19 oxide and nitride films the median was 0.8 too, but that range was 0.5 to 1.6, and it predicted the changes between one laboratory's films no better than assuming none. In–Zn and In–Ga–Zn oxides read 0.45 to 0.75, and no oxide of Hf or Zr could be checked. Other temperatures are nearly unchecked, and the cold values can be much lower still, as Si₃N₄'s was at 100 K.", "cautions": ["Some of these results are doubtful; see the notes after them."], "at_300_k_w_per_m_k": 0.572, "along_x_y_and_z_at_300_k_w_per_m_k": [0.565, 0.677, 0.473], "by_temperature_w_per_m_k": {"100 K": 0.323, "150 K": 0.423, "200 K": 0.49, "250 K": 0.538, "300 K": 0.572, "400 K": 0.616, "500 K": 0.641, "600 K": 0.657}, "notes_on_the_results": {"cautions": ["In this cell, some interpolated modes away from Γ are imaginary, and are left out."]}}, "dielectric_response": {"method": "Perturbation theory in r²SCAN+rVV10 by our DFT code, on a shifted 2×2×2 mesh, with the ions' part from the harmonic modes at Γ. One soft mode can dominate that part in a cell.", "known_error": "These weren't themselves checked against measurements. In 356 oxide cells both constants were a median 2% above those of a method in VASP, whose static constant erred by about 25% against measured oxides. That one was 1.6 to 1.8 times too high for five of nine films with much La or Zr, and only 0.4 to 0.6 of the four highest measured constants, those of Nb₂O₅, SrTa₂O₆, LaLuO₃ and a bismuth borate.", "electronic_dielectric_constant": 3.96, "static_dielectric_constant": 23.1, "mean_born_charges_e": {"O": -2.1, "Si": 3.68, "Te": 4.09, "Zn": 2.21, "Zr": 5.13}}, "run_times": ["r²SCAN+rVV10 relaxation, perturbation theory with a field and Allen–Feldman sums in our DFT code (97 atoms): 730 s on 16 vCPUs (AMD EPYC)."]}